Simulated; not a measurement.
{"step": "Ni(tmeda)* → Ni* + tmeda*", "abbreviations": {"tmeda": "tetramethylethylenediamine, C6H16N2"}, "face": "NiSi(010)", "about": "Part of a network of reactions for the thermal atomic layer deposition of NiSi on itself. The slab was cut from the crystal at rev-vdW-DF2's lattice (a = 5.156, b = 3.364, c = 5.600 Å), and is 6.7 Å thick, with its lowest 40% of atoms held and Ni and Si outermost. In rev-vdW-DF2 its surface energy is 16% above that of the lowest face that was tried, (111), at chemical potentials midway between those of the film's equilibria with its two neighbouring solids. In rev-vdW-DF2's tests of this slab with Cl, CO and an adatom, a finer k-mesh than the energies' moved an energy of adsorption by up to 0.01 eV (0.9%), a wider cell (where the site was the same) by 0.05 eV (3.9%), and more held layers by 0.03 eV (2.3%), where the percentages are of those energies' mean size. Large adsorbates in the wide cell also shift the top atoms sideways, by up to 0.5 Å, which those tests don't cover. ", "method": "Plane-wave PAW DFT in our DFT code. rev-vdW-DF2 made the structures and vibrations, from starts that learned potentials proposed, and r²SCAN+rVV10, optB88-vdW and RPBE are single points on those structures. optB88-vdW is close kin to rev-vdW-DF2, so their agreement shows little, and RPBE has no dispersion, so it binds large fragments too weakly. A star marks what is adsorbed. Each fragment is alone in its cell on a clean face, where a film that grows is crowded and rough. Energies are electronic, with no zero-point energy unless they say so. The slab is Ni40Si40, with its lowest 32 atoms held, in a cell of 1.16 nm² by 25 Å, with a dipole correction. Its k-mesh is 2×2 shifted for structures and 3×3 shifted for energies, which are extrapolated from a Gaussian smearing of 0.2 eV. Each energy had a search for lower electronic states. rev-vdW-DF2's also tested for a magnet, and the other methods have spin only where it found one. Wavenumbers are with the slab held still, so by the reduced mass the stretch of a bond to one of its atoms is too low, by up to about half where that atom is much the lighter. Reactants and products are each at their lowest found, and apart, from runs that aren't among those timed here. Atoms count as bonded within 1.22 times the sum of their covalent radii plus 0.1 Å, and hollows of different stacking aren't told apart.", "search": "The learned potential PET-MAD began 32 scans, and refined the lowest, which it also tried at 24 other places. Another learned potential climbed from 32 copies of the lowest tops. DFT tried 1 of the lowest paths, and a lower one may exist. Moves between sites and conformers are taken to be faster than the step. One calculator jumped between all these structures, which is the likely cause of any warning on its trajectory's energy.", "known_errors": ["Against 15 barriers of small molecules on Ru, Rh, Ir and NiAl, derived from measurements (three are those of functionals that match molecular beams, one of them RPBE), the mean absolute error was 0.41 eV (46% of the mean size) in rev-vdW-DF2, 0.50 (55%) in r²SCAN+rVV10, 0.35 (39%) in optB88-vdW and 0.16 (18%) in RPBE. On average rev-vdW-DF2 put the 7 from the gas 0.56 eV (77%) too low, the 5 splittings on the surface 0.29 eV (31%) too low and the 3 recombinations 0.28 eV (22%) too high. In rev-vdW-DF2, 29 differences between them of over 0.2 eV (0.87 on average) were 58% off, and 86% had the right sign. So rev-vdW-DF2 missed our pass mark (0.2 eV and 25%, with differences under 50% off and 85% right in sign). RPBE met it. Trends between faces are barely tested. No measured case had a halogen, a precursor or a large ligand, or was on Mo or a silicide.", "In all 26 whole reactions that were checked against tabulated enthalpies (of metal halides, carbonyls and RuO₄), all four methods put the way from the gaseous precursor to the film too far uphill, by a mean 1.6 to 1.9 eV a molecule (47% to 57% of the mean size). Their spread doesn't show this error, and how it's shared among the steps is unknown.", "A random 162 steps were searched again on PET-MAD alone, about three times as hard and from another seed. In rev-vdW-DF2 its top was over 0.1 eV lower (about 14% of a typical barrier) in 24, and that much higher in 11. Only 10 of the lower ones were converged saddles that lead to the products, and those were at most 0.5 eV lower.", "As a test of the program alone, VASP made r²SCAN+rVV10 single points on the same structures for 1099 steps of smaller fragments without spin. Its barriers differed from our DFT code's by a mean 0.004 eV (0.6% of their mean size), and by at most 0.03."], "outcome": "The top is a saddle that was converged on DFT's forces, with a negative curvature along its mode. DFT relaxations from its two sides gave the structures before and after it. Those could stop at 0.05 eV/Å, so either may be a shelf and no true minimum.", "top_above_the_reactants_eV": {"rev-vdW-DF2": 0.67, "r²SCAN+rVV10": 0.75, "optB88-vdW": 0.65, "RPBE": 0.43, "range": "0.32 eV, 51% of their mean size (0.10 eV without RPBE)"}, "rates": {"about": "By transition-state theory, at kT/h over the highest in free energy of the top and the two sides, with no tunnelling, diffusion or count of equivalent paths. Where two fragments meet, a constant is per site, and is to be multiplied by both coverages. The adsorbate's atoms vibrate harmonically on a rigid slab, with imaginary modes and those under 50 cm⁻¹ raised to that, which understates the entropy of what is loosely bound.", "°C": [200, 300, 400], "forward": {"rev-vdW-DF2_zero_point_change_to_the_top_eV": -0.03, "rev-vdW-DF2_prefactor_over_the_top_at_300_°C_per_s": "1.8e+13", "log10_rate_constant_per_s": {"rev-vdW-DF2": [6.4, 7.7, 8.5], "r²SCAN+rVV10": [5.6, 6.9, 7.9], "optB88-vdW": [6.6, 7.8, 8.7], "RPBE": [8.7, 9.6, 10.2], "range": [3.1, 2.7, 2.3], "range_without_RPBE": [1.0, 0.9, 0.8]}}}, "in_rev-vdW-DF2": {"apart": {"Ni(tmeda)*": "Ni to 3 Ni and 3 Si; N to 1 Si", "Ni*": "Ni to 4 Ni and 3 Si", "tmeda*": "N to 1 Si (×2)"}, "along_the_path": {"before": {"eV_against_the_top_on_the_structures_mesh": -0.54, "parting_Ni1–N6_Å": 2.08, "bonded": "Ni to 4 Ni and 3 Si; N to 1 Si"}, "top": {"eV_against_the_top_on_the_structures_mesh": 0.0, "parting_Ni1–N6_Å": 2.93, "bonded": "Ni to 4 Ni and 3 Si; N to 1 Si"}, "after": {"eV_against_the_top_on_the_structures_mesh": -0.2, "parting_Ni1–N6_Å": 3.35, "bonded": "Ni to 4 Ni and 3 Si; N to 1 Si"}}, "at_the_top": {"bonds_to_the_slab_Å": {"Ni1–Si(s)": [2.18, 2.18, 2.34], "Ni1–Ni(s)": [2.39, 2.56, 2.57, 2.62], "N17–Si(s)": [2.16]}, "own_bonds_Å": {"C2–N6": 1.46, "N6–C7": 1.46, "N6–C11": 1.46, "C11–C14": 1.53, "C14–N17": 1.51, "N17–C18": 1.49, "N17–C22": 1.48}, "bader_charge_e": -0.34, "bader_charges_e": {"Ni1": -0.34, "N6": -0.95, "C11": 0.33, "C14": 0.27, "N17": -1.06, "C18": 0.27, "C22": 0.27}, "work_function_eV": {"clean": 5.01, "with_it": 3.48}, "d_band_centre_of_the_bonded_atoms_when_clean_eV": -2.02, "largest_move_of_a_slab_atom_Å": 0.25, "wavenumbers_cm-1": "53i 57 60 87 101 130 139 172 179 215 219 237 238 241 268 281 309 331 342 362 446 453 483 497 763 800 856 962 992 1010 1029 1041 1056 1070 1084 1130 1132 1153 1181 1210 1254 1262 1298 1336 1371 1384 1392 1402 1409 1415 1421 1423 1427 1435 1435 1439 1446 1452 1457 2788 2825 2835 2903 2910 2923 2933 2956 2974 2979 2982 3006 3012 3020 3021 3029", "structure_Å": "Ni1 0.00 0.00 0.42; C2 -2.67 -0.34 3.55; H3 -3.32 0.50 3.28; H4 -2.67 -0.43 4.66; H5 -3.12 -1.24 3.12; N6 -1.34 -0.10 3.03; C7 -0.83 1.19 3.50; H8 0.19 1.36 3.11; H9 -1.48 2.00 3.13; H10 -0.80 1.23 4.61; C11 -0.38 -1.16 3.31; H12 0.54 -0.90 2.76; H13 -0.13 -1.20 4.39; C14 -0.89 -2.54 2.86; H15 -1.35 -3.06 3.71; H16 -1.67 -2.43 2.08; N17 0.15 -3.45 2.27; C18 1.50 -3.26 2.88; H19 1.94 -2.30 2.56; H20 1.42 -3.30 3.98; H21 2.16 -4.06 2.52; C22 -0.25 -4.85 2.56; H23 -1.29 -5.00 2.27; H24 0.40 -5.54 2.00; H25 -0.14 -5.04 3.64; Si(s) 1.08 0.11 -1.65; Ni(s) -0.51 -1.56 -1.55; Ni(s) -1.14 1.05 -1.63; Si(s) 0.15 2.15 0.06; Si(s) -2.05 -0.58 -0.02; Ni(s) 1.86 -1.42 -0.04; Ni(s) 2.33 1.09 -0.07; Si(s) 0.39 -3.11 0.15"}}, "run_times": ["a search for a fragment's poses with the learned potential PET-MAD (105 atoms): 731 s on 16 vCPUs (AMD EPYC).", "a search for a step's saddles with the learned potential PET-MAD (105 atoms): 3,008 s on 16 vCPUs (AMD EPYC).", "rev-vdW-DF2 search for a saddle and its ends in our DFT code, with the learned potential PET-MAD choosing the steps (105 atoms): 392 s on 16 vCPUs (AMD EPYC).", "rev-vdW-DF2 relaxation of a slab in our DFT code (80 atoms): 40 s on 16 vCPUs (Intel Xeon).", "rev-vdW-DF2 single point on a slab in our DFT code, with a search for lower electronic states, 3 runs (80 to 105 atoms): 38 to 545 s each on 16 vCPUs (Intel Xeon).", "r²SCAN+rVV10 single point on a slab in our DFT code, with a search for lower electronic states, 2 runs (80 to 105 atoms): 423 to 477 s each on 16 vCPUs (Intel Xeon).", "optB88-vdW single point on a slab in our DFT code, with a search for lower electronic states, 2 runs (80 to 105 atoms): 35 to 72 s each on 16 vCPUs (AMD EPYC, Intel Xeon).", "RPBE single point on a slab in our DFT code, with a search for lower electronic states, 2 runs (80 to 105 atoms): 28 to 89 s each on 16 vCPUs (AMD EPYC, Intel Xeon).", "searches for saddles and their ends with a learned potential, and not DFT (105 atoms): 23 s on one shared H100.", "rev-vdW-DF2 force constants of an adsorbate by finite differences in our DFT code, 5 runs (105 atoms): 544 to 1,087 s each on 16 vCPUs (AMD EPYC, Intel Xeon)."]}